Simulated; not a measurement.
{"formula": "Ge3N4", "space_group": "P31c", "property": "shifts of the vibrations at Γ with pressure", "method": {"name": "harmonic modes at Γ, from force constants by perturbation theory in r²SCAN, in cells with 2% less and more volume, with the shape and atoms relaxed", "program": "The DFT code, with our own scripts for the modes and their slopes", "known_error": "In our tests on 14 insulators without moments, half of 62 measured slopes, all under 10 cm⁻¹ per GPa, were met within 0.4, and nine in ten within 1.1."}, "notes": ["A Grüneisen parameter is −d ln ν/d ln V, and a slope is that times the frequency over the bulk modulus, both at zero pressure and 0 K.", "In our tests, two codes' Grüneisen parameters differed by up to 0.15 for lines above 170 cm⁻¹, and mostly by up to 0.4 for those from 90 to 150, and none under 90 was compared. For a line near 90 cm⁻¹ that pressure softens fast, they were −5.9 and −4.4.", "Polar modes are taken at their transverse frequencies.", "The remaining notes are on the crystal's structure and ground state.", "The gap in r²SCAN is typically 20 to 30% too narrow, by our tests."], "values": {"highest_mode_slope_cm-1_per_GPa": 5.8, "highest_mode_gruneisen_parameter": 1.19, "least_gruneisen_parameter_of_modes_from_50_cm-1": -1.2, "modes": [{"frequency_cm-1": 118, "symmetry": "E", "allowed_in": "Raman and infrared", "gruneisen_parameter": -0.9, "slope_cm-1_per_GPa": -0.6, "kinetic_energy_and_motion": "Ge 80%, N 20%"}, {"frequency_cm-1": 130, "symmetry": "A1", "allowed_in": "Raman and infrared", "gruneisen_parameter": -0.5, "slope_cm-1_per_GPa": -0.4, "kinetic_energy_and_motion": "Ge 85%"}, {"frequency_cm-1": 141, "symmetry": "E", "allowed_in": "Raman and infrared", "gruneisen_parameter": -0.4, "slope_cm-1_per_GPa": -0.3, "kinetic_energy_and_motion": "Ge 78%, N 22%"}, {"frequency_cm-1": 161, "symmetry": "E", "allowed_in": "Raman and infrared", "gruneisen_parameter": -0.2, "slope_cm-1_per_GPa": -0.1, "kinetic_energy_and_motion": "Ge 85%, N 15%"}, {"frequency_cm-1": 164, "symmetry": "A1", "allowed_in": "Raman and infrared", "gruneisen_parameter": -0.1, "slope_cm-1_per_GPa": -0.1, "kinetic_energy_and_motion": "Ge 74%, N 26%"}, {"frequency_cm-1": 171, "symmetry": "A2", "allowed_in": "neither Raman nor infrared", "gruneisen_parameter": 0.02, "slope_cm-1_per_GPa": 0.0, "kinetic_energy_and_motion": "Ge 75%, N 25%"}, {"frequency_cm-1": 183, "symmetry": "E", "allowed_in": "Raman and infrared", "gruneisen_parameter": 0.08, "slope_cm-1_per_GPa": 0.1, "kinetic_energy_and_motion": "Ge 86%"}, {"frequency_cm-1": 203, "symmetry": "E", "allowed_in": "Raman and infrared", "gruneisen_parameter": 0.39, "slope_cm-1_per_GPa": 0.4, "kinetic_energy_and_motion": "Ge 90%"}, {"frequency_cm-1": 206, "symmetry": "A1", "allowed_in": "Raman and infrared", "gruneisen_parameter": -1.06, "slope_cm-1_per_GPa": -1.2, "kinetic_energy_and_motion": "N 80%, Ge 20%"}, {"frequency_cm-1": 206, "symmetry": "A2", "allowed_in": "neither Raman nor infrared", "gruneisen_parameter": -0.12, "slope_cm-1_per_GPa": -0.1, "kinetic_energy_and_motion": "N 55%, Ge 45%"}, {"frequency_cm-1": 211, "symmetry": "E", "allowed_in": "Raman and infrared", "gruneisen_parameter": 0.15, "slope_cm-1_per_GPa": 0.2, "kinetic_energy_and_motion": "Ge 81%, N 19%"}, {"frequency_cm-1": 216, "symmetry": "A2", "allowed_in": "neither Raman nor infrared", "gruneisen_parameter": 0.27, "slope_cm-1_per_GPa": 0.3, "kinetic_energy_and_motion": "Ge 91%"}, {"frequency_cm-1": 220, "symmetry": "E", "allowed_in": "Raman and infrared", "gruneisen_parameter": 0.12, "slope_cm-1_per_GPa": 0.1, "kinetic_energy_and_motion": "Ge 83%, N 17%"}, {"frequency_cm-1": 237, "symmetry": "A1", "allowed_in": "Raman and infrared", "gruneisen_parameter": -1.2, "slope_cm-1_per_GPa": -1.5, "kinetic_energy_and_motion": "N 88%"}, {"frequency_cm-1": 256, "symmetry": "E", "allowed_in": "Raman and infrared", "gruneisen_parameter": 0.0, "slope_cm-1_per_GPa": 0.0, "kinetic_energy_and_motion": "Ge 51%, N 49%"}, {"frequency_cm-1": 263, "symmetry": "A1", "allowed_in": "Raman and infrared", "gruneisen_parameter": 0.04, "slope_cm-1_per_GPa": 0.1, "kinetic_energy_and_motion": "N 66%, Ge 34%"}, {"frequency_cm-1": 279, "symmetry": "E", "allowed_in": "Raman and infrared", "gruneisen_parameter": -0.21, "slope_cm-1_per_GPa": -0.3, "kinetic_energy_and_motion": "N 73%, Ge 27%"}, {"frequency_cm-1": 288, "symmetry": "A2", "allowed_in": "neither Raman nor infrared", "gruneisen_parameter": -0.09, "slope_cm-1_per_GPa": -0.1, "kinetic_energy_and_motion": "N 63%, Ge 37%"}, {"frequency_cm-1": 299, "symmetry": "E", "allowed_in": "Raman and infrared", "gruneisen_parameter": 0.0, "slope_cm-1_per_GPa": 0.0, "kinetic_energy_and_motion": "N 69%, Ge 31%"}, {"frequency_cm-1": 309, "symmetry": "A2", "allowed_in": "neither Raman nor infrared", "gruneisen_parameter": 0.59, "slope_cm-1_per_GPa": 1.0, "kinetic_energy_and_motion": "Ge 81%, N 19%"}, {"frequency_cm-1": 315, "symmetry": "E", "allowed_in": "Raman and infrared", "gruneisen_parameter": 0.39, "slope_cm-1_per_GPa": 0.7, "kinetic_energy_and_motion": "N 61%, Ge 39%"}, {"frequency_cm-1": 316, "symmetry": "A2", "allowed_in": "neither Raman nor infrared", "gruneisen_parameter": 0.93, "slope_cm-1_per_GPa": 1.6, "kinetic_energy_and_motion": "Ge 68%, N 32%"}, {"frequency_cm-1": 338, "symmetry": "A1", "allowed_in": "Raman and infrared", "gruneisen_parameter": 0.77, "slope_cm-1_per_GPa": 1.4, "kinetic_energy_and_motion": "Ge 79%, N 21%"}, {"frequency_cm-1": 350, "symmetry": "A1", "allowed_in": "Raman and infrared", "gruneisen_parameter": 0.5, "slope_cm-1_per_GPa": 0.9, "kinetic_energy_and_motion": "Ge 50%, N 50%"}, {"frequency_cm-1": 359, "symmetry": "A2", "allowed_in": "neither Raman nor infrared", "gruneisen_parameter": 1.31, "slope_cm-1_per_GPa": 2.5, "kinetic_energy_and_motion": "Ge 57%, N 43%"}, {"frequency_cm-1": 359, "symmetry": "E", "allowed_in": "Raman and infrared", "gruneisen_parameter": 0.68, "slope_cm-1_per_GPa": 1.3, "kinetic_energy_and_motion": "Ge 65%, N 35%"}, {"frequency_cm-1": 367, "symmetry": "E", "allowed_in": "Raman and infrared", "gruneisen_parameter": 0.68, "slope_cm-1_per_GPa": 1.4, "kinetic_energy_and_motion": "Ge 78%, N 22%"}, {"frequency_cm-1": 390, "symmetry": "E", "allowed_in": "Raman and infrared", "gruneisen_parameter": 1.05, "slope_cm-1_per_GPa": 2.2, "kinetic_energy_and_motion": "Ge 90%"}, {"frequency_cm-1": 400, "symmetry": "A1", "allowed_in": "Raman and infrared", "gruneisen_parameter": 1.24, "slope_cm-1_per_GPa": 2.7, "kinetic_energy_and_motion": "Ge 77%, N 23%"}, {"frequency_cm-1": 405, "symmetry": "E", "allowed_in": "Raman and infrared", "gruneisen_parameter": 1.15, "slope_cm-1_per_GPa": 2.5, "kinetic_energy_and_motion": "Ge 74%, N 26%"}, {"frequency_cm-1": 413, "symmetry": "A2", "allowed_in": "neither Raman nor infrared", "gruneisen_parameter": 0.74, "slope_cm-1_per_GPa": 1.6, "kinetic_energy_and_motion": "Ge 62%, N 38%"}, {"frequency_cm-1": 423, "symmetry": "A1", "allowed_in": "Raman and infrared", "gruneisen_parameter": 0.89, "slope_cm-1_per_GPa": 2.0, "kinetic_energy_and_motion": "Ge 52%, N 48%"}, {"frequency_cm-1": 436, "symmetry": "A2", "allowed_in": "neither Raman nor infrared", "gruneisen_parameter": 0.45, "slope_cm-1_per_GPa": 1.1, "kinetic_energy_and_motion": "N 84%, Ge 16%"}, {"frequency_cm-1": 456, "symmetry": "A2", "allowed_in": "neither Raman nor infrared", "gruneisen_parameter": 0.93, "slope_cm-1_per_GPa": 2.3, "kinetic_energy_and_motion": "N 55%, Ge 45%"}, {"frequency_cm-1": 725, "symmetry": "E", "allowed_in": "Raman and infrared", "gruneisen_parameter": 1.46, "slope_cm-1_per_GPa": 5.7, "kinetic_energy_and_motion": "N 86%; stretches Ge–N"}, {"frequency_cm-1": 733, "symmetry": "A1", "allowed_in": "Raman and infrared", "gruneisen_parameter": 1.44, "slope_cm-1_per_GPa": 5.7, "kinetic_energy_and_motion": "N 87%; stretches Ge–N"}, {"frequency_cm-1": 746, "symmetry": "E", "allowed_in": "Raman and infrared", "gruneisen_parameter": 1.37, "slope_cm-1_per_GPa": 5.5, "kinetic_energy_and_motion": "N 89%; stretches Ge–N"}, {"frequency_cm-1": 761, "symmetry": "E", "allowed_in": "Raman and infrared", "gruneisen_parameter": 1.39, "slope_cm-1_per_GPa": 5.7, "kinetic_energy_and_motion": "N 91%; stretches Ge–N"}, {"frequency_cm-1": 765, "symmetry": "A1", "allowed_in": "Raman and infrared", "gruneisen_parameter": 1.47, "slope_cm-1_per_GPa": 6.0, "kinetic_energy_and_motion": "N 89%; stretches Ge–N"}, {"frequency_cm-1": 779, "symmetry": "E", "allowed_in": "Raman and infrared", "gruneisen_parameter": 1.33, "slope_cm-1_per_GPa": 5.6, "kinetic_energy_and_motion": "N 92%; stretches Ge–N"}, {"frequency_cm-1": 787, "symmetry": "E", "allowed_in": "Raman and infrared", "gruneisen_parameter": 1.5, "slope_cm-1_per_GPa": 6.3, "kinetic_energy_and_motion": "N 92%; stretches Ge–N"}, {"frequency_cm-1": 792, "symmetry": "A2", "allowed_in": "neither Raman nor infrared", "gruneisen_parameter": 1.24, "slope_cm-1_per_GPa": 5.3, "kinetic_energy_and_motion": "N 94%; stretches Ge–N"}, {"frequency_cm-1": 795, "symmetry": "E", "allowed_in": "Raman and infrared", "gruneisen_parameter": 1.22, "slope_cm-1_per_GPa": 5.2, "kinetic_energy_and_motion": "N 92%; stretches Ge–N"}, {"frequency_cm-1": 803, "symmetry": "A2", "allowed_in": "neither Raman nor infrared", "gruneisen_parameter": 1.58, "slope_cm-1_per_GPa": 6.8, "kinetic_energy_and_motion": "N 94%; stretches Ge–N"}, {"frequency_cm-1": 805, "symmetry": "E", "allowed_in": "Raman and infrared", "gruneisen_parameter": 1.35, "slope_cm-1_per_GPa": 5.8, "kinetic_energy_and_motion": "N 92%; stretches Ge–N"}, {"frequency_cm-1": 823, "symmetry": "A1", "allowed_in": "Raman and infrared", "gruneisen_parameter": 1.38, "slope_cm-1_per_GPa": 6.1, "kinetic_energy_and_motion": "N 92%; stretches Ge–N"}, {"frequency_cm-1": 823, "symmetry": "E", "allowed_in": "Raman and infrared", "gruneisen_parameter": 1.24, "slope_cm-1_per_GPa": 5.5, "kinetic_energy_and_motion": "N 95%; stretches Ge–N"}, {"frequency_cm-1": 842, "symmetry": "E", "allowed_in": "Raman and infrared", "gruneisen_parameter": 1.07, "slope_cm-1_per_GPa": 4.8, "kinetic_energy_and_motion": "N 97%; stretches Ge–N"}, {"frequency_cm-1": 857, "symmetry": "A2", "allowed_in": "neither Raman nor infrared", "gruneisen_parameter": 1.37, "slope_cm-1_per_GPa": 6.3, "kinetic_energy_and_motion": "N 94%; stretches Ge–N"}, {"frequency_cm-1": 871, "symmetry": "E", "allowed_in": "Raman and infrared", "gruneisen_parameter": 1.2, "slope_cm-1_per_GPa": 5.6, "kinetic_energy_and_motion": "N 96%; stretches Ge–N"}, {"frequency_cm-1": 874, "symmetry": "A1", "allowed_in": "Raman and infrared", "gruneisen_parameter": 1.25, "slope_cm-1_per_GPa": 5.9, "kinetic_energy_and_motion": "N 94%; stretches Ge–N"}, {"frequency_cm-1": 883, "symmetry": "E", "allowed_in": "Raman and infrared", "gruneisen_parameter": 1.27, "slope_cm-1_per_GPa": 6.0, "kinetic_energy_and_motion": "N 95%; stretches Ge–N"}, {"frequency_cm-1": 889, "symmetry": "A2", "allowed_in": "neither Raman nor infrared", "gruneisen_parameter": 1.25, "slope_cm-1_per_GPa": 6.0, "kinetic_energy_and_motion": "N 95%; stretches Ge–N"}, {"frequency_cm-1": 900, "symmetry": "E", "allowed_in": "Raman and infrared", "gruneisen_parameter": 1.19, "slope_cm-1_per_GPa": 5.8, "kinetic_energy_and_motion": "N 96%; stretches Ge–N"}], "bulk_modulus_GPa": 186, "percent_change_of_axes_for_1_percent_of_volume": {"a": 0.34, "c": 0.33}}, "measured": ["Measured: bulk modulus 178 GPa (α)."], "structure": {"cell": {"a": 8.215, "c": 5.94}, "sites": [["Ge", "6c", 0.0823, 0.5115, 0], ["Ge", "6c", 0.0859, 0.8326, 0.2963], ["N", "2a", 0, 0, 0.2972], ["N", "2b", "1/3", "2/3", 0.9391], ["N", "6c", 0.0032, 0.6835, 0.0428], ["N", "6c", 0.0447, 0.3884, 0.2722]], "relaxed_in": "r²SCAN", "starting_structure": "a calculated one from the Materials Project"}, "ground_state": {"method": "r²SCAN", "program": "dft", "energy_above_hull_meV_per_atom": 0, "magnetic_order": "none"}, "notes_on_the_results": {"notes": ["A separate calculation of its harmonic spectrum, by frozen waves, found no imaginary mode at its own wavevectors."]}, "run_times": {"this_property": ["r²SCAN relaxation in a fixed cell, 5 runs (28 atoms, 175 k-points): from 18 s (1 step) to 30 s (4 steps) on 16 vCPUs (AMD EPYC), summing to 2.2 min.", "r²SCAN DFPT Γ-point phonons with their ground state, 3 runs (28 atoms, 80 k-points): 1.7 to 2.0 min each on 16 vCPUs (AMD EPYC), summing to 5.7 min.", "Together these used 2.1 vCPU-hours."]}}